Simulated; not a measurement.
{"formula": "Sc3AsTe3", "space_group": "P6_3/m", "property": "lattice thermal conductivity", "of": {"temperature_K": 300}, "method": {"name": "the phonons' Boltzmann equation with three-phonon, four-phonon and isotope scattering but none by electrons, and wave-like tunnelling between branches, on forces from r²SCAN+rVV10", "program": "The DFT code, phono3py 4.13 and FourPhonon 1.3, with our own scripts for the force constants", "known_error": "In our test of r²SCAN near 300 K on 44 crystals that are bonded in three dimensions, it lay typically 13% above single crystals' measured values and 50% above polycrystals', and one in ten was off by a factor of 2. None of those was a metal or a magnet, or held hydrogen."}, "notes": ["The crystal is taken as perfectly ordered, and any mixing of its elements on one kind of site, as in a solid solution, would usually lower the conductivity, and greatly if their masses differ widely.", "The conductivity is a mean over directions, for the perfect lattice as it is at 0 K, whether or not that survives to this temperature.", "The force constants were fitted to the forces in 86 randomly displaced supercells, without the long-range forces of Born charges, which need a gap.", "The strongest bonds set the cubic forces' share, which says little of a loosely held atom.", "The carriers' medians are weighted by the heat that each mode carries, and that of the free path needn't be the product of the other two. These medians follow whichever modes still carry the heat, so more scattering can raise them.", "The carriers' speed along a direction is only its part that way, and the figures that name no direction are of the mean.", "Branches are counted from the lowest at each wavevector.", "The phonons' mesh has 425 wavevectors, and a listed mode's share of the heat is that of all its equivalent wavevectors together. The modes nearest Γ also stand for the longer waves that the mesh misses, so their shares, and those of the lowest frequencies, depend on the mesh.", "Tunnelling between branches is in the conductivity, and is left out of the shares of the heat and of the medians.", "The heat capacity and the diffusivity too are the vibrations' alone.", "The supercells' electrons are smeared by 0.2 eV, which weakens any anomaly that comes from the Fermi surface.", "Wavevectors q are in the reciprocal axes of the conventional cell.", "The values leave out spin–orbit coupling."], "caution": "Some of these results are doubtful; see the notes after them.", "structure": {"cell": {"a": 11.156, "c": 3.929}, "sites": [["Sc", "6h", 0.4946, 0.1482, 0.25], ["As", "2c", "1/3", "2/3", 0.25], ["Te", "6h", 0.3532, 0.311, 0.25]], "relaxed_in": "r²SCAN+rVV10", "starting_structure": "a calculated one from the Open Quantum Materials Database"}, "values": {"conductivity_W_per_m_K": 2.7, "conductivity_by_axis_W_per_m_K": {"a": 1.7, "b": 1.7, "c": 4.7}, "isotopically_pure_conductivity_W_per_m_K": 2.8, "conductivity_in_100_nm_grains_W_per_m_K": 1.8, "conductivity_by_axis_within_one_100_nm_grain_W_per_m_K": {"a": 1.0, "b": 1.0, "c": 3.4}, "frequency_below_which_heat_is_carried_in_100_nm_grains_cm-1": {"50%": 51, "90%": 142}, "percent_of_heat_by_the_lowest_three_branches_in_100_nm_grains": 57, "lattice_thermal_diffusivity_mm2_per_s": 2.1, "isochoric_heat_capacity_MJ_per_m3_K": 1.3, "heat_carriers": {"median_free_path_nm": 39, "median_speed_km_per_s": 2.0, "median_lifetime_ps": 20, "percent_of_heat_capacity_that_carries_half_the_heat": 1.1}, "heat_carriers_along_the_best_direction": {"median_speed_km_per_s": 1.5, "median_lifetime_ps": 12, "percent_of_heat_capacity_that_carries_half_the_heat": 1.7}, "heat_carriers_along_the_worst_direction": {"median_speed_km_per_s": 1.5, "median_lifetime_ps": 28, "percent_of_heat_capacity_that_carries_half_the_heat": 0.27}, "frequency_below_which_heat_is_carried_cm-1": {"50%": 36, "90%": 101}, "percent_of_heat_by_frequency_cm-1": {"0 to 20": 13, "20 to 40": 39, "40 to 60": 18, "60 to 80": 11, "80 to 100": 8, "100 to 120": 3, "120 to 140": 1, "140 to 160": 1, "160 to 180": 1, "over 180": 4}, "percent_of_heat_by_branch": {"1": 23, "2": 23, "3": 24, "4": 4, "5": 4, "6": 2, "7 to 42": 20}, "modes_that_carry_the_most_heat": [{"branch": 3, "at": "q = (1/5, 0, 1/17)", "equivalent_wavevectors": 12, "frequency_cm-1": 34, "speed_km_per_s": 3.7, "lifetime_ps": 28, "percent_of_heat": 6.3}, {"branch": 3, "at": "q = (1/5, 0, 0)", "equivalent_wavevectors": 6, "frequency_cm-1": 26, "speed_km_per_s": 3.5, "lifetime_ps": 43, "percent_of_heat": 5.6}, {"branch": 2, "at": "q = (1/5, 0, 1/17)", "equivalent_wavevectors": 12, "frequency_cm-1": 21, "speed_km_per_s": 2.4, "lifetime_ps": 54, "percent_of_heat": 5.3}, {"branch": 1, "at": "q = (1/5, 0, 1/17)", "equivalent_wavevectors": 12, "frequency_cm-1": 19, "speed_km_per_s": 2.1, "lifetime_ps": 52, "percent_of_heat": 3.8}, {"branch": 3, "at": "q = (0, 0, 1/17)", "equivalent_wavevectors": 2, "frequency_cm-1": 23, "speed_km_per_s": 4.5, "lifetime_ps": 67, "percent_of_heat": 3.5}, {"branch": 2, "at": "q = (1/5, 0, 0)", "equivalent_wavevectors": 6, "frequency_cm-1": 16, "speed_km_per_s": 2.3, "lifetime_ps": 58, "percent_of_heat": 3.2}, {"branch": 1, "at": "q = (1/5, 0, 0)", "equivalent_wavevectors": 6, "frequency_cm-1": 14, "speed_km_per_s": 1.8, "lifetime_ps": 91, "percent_of_heat": 3.1}, {"branch": 3, "at": "q = (1/5, 0, 2/17)", "equivalent_wavevectors": 12, "frequency_cm-1": 50, "speed_km_per_s": 3.5, "lifetime_ps": 12, "percent_of_heat": 2.0}], "heat_capacity_weighted_anharmonic_linewidth_percent_of_frequency": 1.6, "cubic_forces_at_classical_thermal_displacements_percent_of_harmonic": 19, "four_phonon_percent_of_heat_carrying_phonons_scattering": 3, "tunnelling_percent_of_conductivity": 4}, "ground_state": {"method": "r²SCAN+rVV10", "program": "dft", "energy_above_hull_meV_per_atom": 80, "magnetic_order": "none"}, "notes_on_the_results": {"notes": ["In r²SCAN+rVV10 the crystal has no gap, or one of under 0.1 eV. Heat that electrons carry, which is most of a good metal's, is left out, and so is their scattering of phonons. In our test, InAs, InSb and black phosphorus, whose calculated gaps are under 0.1 eV, came within 13% of their measured conductivities. Cu, TiC and θ-TaN came within 15% of the lattice's part in published calculations that have that scattering, but W was 4 times as high. Al was about 2 to 3.5 times as high as published even without it. TiN, HfN, TaC and NbC, which were checked for their high values, were 4 to 9 times as high as published lattice parts.", "The conductivity would be 4% higher without four-phonon scattering, and 1% lower in the relaxation-time approximation.", "Our own correction for the longest sound waves, which phono3py's mesh samples poorly, gives 13% of the conductivity.", "The grains' walls are taken to scatter every phonon. The conductivity in grains includes 0.11 W/(m K) of tunnelling, which was calculated again with the walls' scattering added to the modes' widths. The values by axis within one grain include tunnelling.", "Tunnelling isn't calculated again for the mean values without four-phonon scattering and with one isotope of each element, but is held at 0.11 W/(m K).", "By the fitted force constants, the lowest optical mode at Γ is 58 cm⁻¹, moving the atoms mostly perpendicular to c, with 84% of its kinetic energy on Te and 16% on Sc; and the lowest mode of the waves that double the cell, at M, is 24 cm⁻¹, moving the atoms mostly perpendicular to c, with 65% of its kinetic energy on Te, 23% on Sc and 12% on As. Under 40 cm⁻¹ the fit can be off by tens of cm⁻¹, and can hide a weak instability. A mode can be low because its atoms are heavy, so these shares needn't show which atom is held most loosely.", "A separate calculation of its harmonic spectrum, by frozen waves, found no imaginary mode at its own wavevectors.", "The remaining notes are on the crystal's structure and ground state.", "The ground state's bands, in r²SCAN+rVV10, touch or overlap only slightly, and that functional can close a real gap."]}, "run_times": {"this_property": ["Drawing of randomly displaced supercells: 1 s on 4 vCPUs (AMD EPYC).", "r²SCAN+rVV10 single point, 90 runs: from 18 s (42 atoms, 12 k-points) to 2.0 min (70 atoms, 3×3×3 k-mesh) on 16 vCPUs (AMD EPYC), summing to 76 min.", "phono3py and FourPhonon, phonon Boltzmann transport with three-phonon scattering and randomly sampled four-phonon processes, after a fit of force constants to given forces (14 atoms, 425 three-phonon q-points): 2.0 min on 16 vCPUs (AMD EPYC).", "Together these used 21 vCPU-hours."]}}